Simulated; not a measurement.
{"formula": "Ag7MnF12", "space_group": "P-1", "property": "plasma frequency and Fermi velocity", "method": {"name": "r²SCAN+U (U = 1.7 eV on Mn)", "program": "The DFT code and BoltzTraP2 26.3.1", "known_error": "In our tests on 28 metals, its plasma frequencies missed the measured ones by 13% in the median and were mostly too high, most of all in the magnets Fe and FeSn, at 1.7 and 2.6 times the measured."}, "notes": ["BoltzTraP2 interpolated the bands from 1145 irreducible k-points. The sums over the Fermi surface are at 300 K, without spin–orbit coupling. The plasma frequency is Drude's, unscreened. All electrons are taken to have one mean free path λ, which isn't calculated. Correlations that make electrons heavier are left out.", "These figures depend on the U, and this method can leave a real Mott insulator metallic.", "These are the figures of the magnetic order that is given, and can change much with that order.", "The remaining notes are on the crystal's structure and ground state.", "r²SCAN+U can choose the wrong magnetic order, or give one to a crystal that really has none."], "caution": "Some of these results are doubtful; see the notes after them.", "values": {"plasma_frequency_eV": 0.26, "rms_fermi_velocity_1e5_m_per_s": 0.7, "resistivity_times_mean_free_path_1e-16_ohm_m2": 564, "lowest_plasma_frequency_eV": 0.12, "highest_plasma_frequency_eV": 0.36, "resistivity_times_mean_free_path_along_best_axis_1e-16_ohm_m2": 302, "resistivity_times_mean_free_path_along_worst_axis_1e-16_ohm_m2": null, "spin_polarisation_of_current_percent": 99}, "structure": {"cell": {"a": 5.823, "b": 7.128, "c": 8.359, "alpha": 111.8, "beta": 99.31, "gamma": 113.72}, "sites": [["Ag", "1a", 0, 0, 0], ["Ag", "2i", 0.2206, 0.5144, 0.3829], ["Ag", "2i", 0.373, 0.578, 0.8911], ["Ag", "2i", 0.546, 0.0366, 0.7711], ["Mn", "1b", 0, 0, 0.5], ["F", "2i", 0.2068, 0.8211, 0.8748], ["F", "2i", 0.0126, 0.2705, 0.5218], ["F", "2i", 0.1021, 0.1255, 0.7507], ["F", "2i", 0.3504, 1.1138, 0.5219], ["F", "2i", 0.5402, 0.681, 0.7043], ["F", "2i", 0.2754, 0.5492, 0.1205]], "relaxed_in": "r²SCAN+U (U = 1.7 eV on Mn)", "starting_structure": "a calculated one from the Alexandria database"}, "ground_state": {"method": "r²SCAN+U", "program": "dft", "energy_above_hull_meV_per_atom": 25, "magnetic_order": "ferromagnetic"}, "notes_on_the_results": {"notes": ["The plasma frequency is 0.36 eV at 10° from [1−10], 0.23 at 14° from c and 0.12 at 23° from the normal to the bc plane, with a root mean square of 0.26.", "The resistivity times λ is 302 × 10⁻¹⁶ Ω m² at 9° from [1−10], 665 at 13° from c and 2000 at 23° from the normal to the bc plane, with a harmonic mean of 564. A product of over 999 isn't given as a value, since it is only rough, and the k-mesh's noise can make it far too low.", "The mean plasma frequency is 0.26 eV for the majority spin and 0.02 eV for the minority spin, which add in squares. In these sums the two spins have 0.07 and 0.00 states per eV and atom. With one relaxation time, the current's spin polarisation is 99%, in favour of the majority spin.", "A plasma frequency under 0.2 eV may be mostly the k-mesh's noise.", "The remaining notes are on the crystal's structure and ground state.", "The crystal's relaxation moved far from the starting structure.", "Another structure of this formula, one from Alexandria in space group P-1 too but with its atoms arranged differently, lies 6 meV per atom below the crystal.", "The ground state's Fermi level lies about 0.2 eV below a gap of about 0.6 eV, with 1 hole between them for every 20 atoms.", "The crystal comes out as a metal with its U, which suits insulators: a U favours moments, and an order of charges or orbitals that would open a gap can be missed."]}, "run_times": {"this_property": ["r²SCAN+U single point with band energies, 9 runs (20 atoms, 336 k-points, spin-polarised): from 78 s (bands at 286 k-points) to 2.0 min (bands at 320 k-points) on 16 vCPUs (AMD EPYC), summing to 15 min.", "BoltzTraP2, band interpolation and Boltzmann transport, 3 runs (20 atoms, 9 bands): from 3 s (162 irreducible k-points) to 6 s (1,145 irreducible k-points) on 4 vCPUs (Intel Xeon), summing to 12 s.", "Together these used 3.9 vCPU-hours."]}}